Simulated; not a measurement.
{"formula": "LiMgPb2", "space_group": "P4/mmm", "property": "orbital make-up of the electronic states", "method": {"name": "r²SCAN, with Löwdin's projections of the states", "program": "our DFT code", "known_error": "In our tests on 61 crystals, our DFT code and VASP agreed within 0.05 eV on a centre and 1 point on a share nine times in ten, but another choice of orbitals often changes a share by 10 to 60% of itself, and typically moves a centre by 0.1 eV, or by 0.3 for an early metal's d and 0.7 for a metal's p."}, "notes": ["Our DFT code projects the states on free atoms' orbitals, made orthogonal by Löwdin's method, and our own script averages over energy, so counts and shares are approximate.", "A shell's centre is the mean energy of the middle 80% of its filled states, over all its element's atoms, and its marks are the means around their 10% and 90% points. Its count includes its share of the bonds, so a formally empty shell has one too.", "Energies are from the Fermi level, and states are counted down to −17 eV. A shell may have gaps between its marks, so its centre is a mean and needn't be a level. Weight in a distant band can pull a mark far out, and the centre too.", "Densities of states are of both spins, and are converged to about 5%, except beside narrow peaks and in dips. Those at the Fermi level are averaged over about 0.1 eV, so beside a steep edge they take in its tail.", "The rest of the states lies in shells that aren't named, such as most elements' outer s, or in no orbital, as between the atoms. Most metals' empty p shells aren't projected on, so their neighbours' counts and shares take in part of that weight.", "These states are calculated without spin–orbit coupling, which would split Pb 6p."], "structure": {"cell": {"a": 3.625, "c": 7.336}, "sites": [["Li", "1a", 0, 0, 0], ["Mg", "1b", 0, 0, 0.5], ["Pb", "2h", 0.5, 0.5, 0.2435]], "relaxed_in": "r²SCAN", "starting_structure": "a calculated one from the Alexandria database"}, "values": {"filled_shells": {"Pb 6s": {"electrons_per_atom": 1.8, "centre_eV": -8.54, "lower_mark_eV": -10.2, "upper_mark_eV": -3.5}, "Pb 6p": {"electrons_per_atom": 3.1, "centre_eV": -2.45, "lower_mark_eV": -5.8, "upper_mark_eV": -0.6}}, "states_at_the_fermi_level_per_eV_per_atom": 0.32, "mean_states_per_eV_per_atom_in_ranges_from_the_fermi_level": {"−1.5 to 0 eV": 0.35, "−0.3 to 0 eV": 0.34, "0 to 0.3 eV": 0.33, "0 to 1.5 eV": 0.38}, "shares_at_the_fermi_level_percent": {"Pb 6p": 81, "Pb 6s": 8, "the rest": 10}, "states_at_the_fermi_level_per_eV_per_atom_of_its_element": {"Pb 6s": 0.054, "Pb 6p": 0.53}}, "ground_state": {"method": "r²SCAN", "program": "our DFT code", "energy_above_hull_meV_per_atom": 16, "magnetic_order": "none"}, "notes_on_the_results": {"notes": ["Within 1.5 eV of the Fermi level the density of states, per eV and atom and averaged over about 0.1 eV, is highest (0.46) at +1.05 eV. Within 1.5 eV of the Fermi level it is lowest (0.32) at −1.00 eV.", "The remaining notes are on the crystal's structure and ground state.", "The crystal's relaxation began in space group Pmmm with 4 atoms in the primitive cell, and ended within 0.03 Å of the higher symmetry of space group P4/mmm."]}, "run_times": {"this_property": ["Our DFT code, r²SCAN single point with density of states (4 atoms, 500 k-points, 2,916-point k-mesh for the density of states): 55 s on 4 vCPUs (Intel Xeon)."]}}